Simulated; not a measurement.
{"formula": "CuMgO2", "space_group": "Cmme", "property": "altermagnetism and spin splitting", "method": {"name": "r²SCAN", "program": "dft", "known_error": "Its classing of a given order agreed with a second analysis for all 137 antiferromagnets in our tests, so it is as sure as the calculated order and structure."}, "notes": ["The remaining notes are on the crystal's structure and ground state.", "r²SCAN can choose the wrong magnetic order, or give one to a crystal that really has none."], "caution": "The crystal's structure or ground state is in some doubt; see the notes after the results.", "structure": {"cell": {"a": 6.069, "b": 8.147, "c": 3.05}, "sites": [["Cu", "4e", 0.25, 0.25, 0], ["Mg", "4d", 0, 0, 0.5], ["O", "4a", 0.25, 0, 0], ["O", "4g", 0, 0.25, 0.4015]], "relaxed_in": "r²SCAN", "starting_structure": "a calculated one from the Materials Project"}, "values": {"is_altermagnet": false, "largest_spin_moment_within_a_sphere_μB": 0.55, "best_other_order_less_best_altermagnet_meV_per_magnetic_atom": -36}, "ground_state": {"method": "r²SCAN", "program": "dft", "energy_above_hull_meV_per_atom": 38, "magnetic_order": "antiferromagnetic"}, "notes_on_the_results": {"notes": ["In the calculated order, spins are parallel out to 3.05 Å, and opposed in all of the Cu–Cu pairs at 4.07 Å and in none at 4.30 Å. The real crystal's pattern can be another.", "It isn't an altermagnet, since a translation takes one spin's atoms to the other's, which makes the two spins' bands the same at every k-point. Of the orders that were searched, the best altermagnet lies 36 meV per Cu higher. That compares the best order of each sort on the structure and k-points of the search's rougher runs, and so leaves out what each gains by relaxing.", "The remaining notes are on the crystal's structure and ground state.", "Learned potentials relaxed some other structures of this formula and put them higher, and DFT didn't calculate them, so one may still be lower.", "Without a U, the gap in r²SCAN of a compound with moments on an open d shell can be several times too narrow."]}}